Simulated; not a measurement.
{"formula": "PbWO4", "space_group": "P2_1/c", "property": "large polarons", "method": {"name": "r²SCAN, by Fröhlich's model and Feynman's solution of it, from the band masses, the Born charges and the vibrations at Γ", "program": "dft", "known_error": "In our tests on six simple semiconductors and halides, the electrons' coupling lay within 20% of the value that follows from measurements in five (listed by Devreese, arXiv:cond-mat/0004497) and was half of it in CuCl (whose measured phonon we took from memory), and holes, edges of d or f bands and compounds of Pb, Bi or Po weren't tested."}, "notes": ["Spin–orbit coupling is left out. Where an edge is made of the levels of Pb or W, other than s levels, it can change that carrier's mass severalfold, and the other values change with the mass.", "Masses are in electron masses, at the polar phonons' energy from each band edge, and α is the Fröhlich coupling. The model leaves out short-range forces, which can trap a carrier whatever its α.", "Here k is in the reciprocal vectors of the cell that is given.", "The remaining notes are on the crystal's structure and ground state.", "In a wide-gap oxide of Ti, V, Nb, Ta, Mo or W, the gap in r²SCAN is typically 0 to 15% below the measured edge of absorption, by our tests.", "With spin–orbit coupling a gap in r²SCAN is usually too narrow, so it needn't be nearer the real one than the gap without."], "values": {"electron_frohlich_coupling": null, "electron_polaron_binding_meV": null, "electron_polaron_mass_m_e": null, "hole_frohlich_coupling": 3.11, "hole_polaron_binding_meV": 151, "hole_polaron_mass_m_e": 2.0, "mean_longitudinal_polar_phonon_meV": 46}, "structure": {"cell": {"a": 5.628, "b": 4.973, "c": 13.663, "beta": 107.93}, "sites": [["Pb", "4e", 0.1742, 0.1951, 0.1507], ["W", "4e", 0.3835, 0.2486, 0.4229], ["O", "4e", 0.0889, 0.1135, 0.353], ["O", "4e", 0.2722, 0.5416, 0.4829], ["O", "4e", 0.396, 0.0566, 0.5621], ["O", "4e", 0.4556, 0.1083, 0.814]], "relaxed_in": "r²SCAN", "starting_structure": "a measured one from the Crystallography Open Database"}, "ground_state": {"method": "r²SCAN", "program": "dft", "energy_above_hull_meV_per_atom": 0, "magnetic_order": "none"}, "notes_on_the_results": {"notes": ["ε∞ is 4.71 and ε₀ is 22.9, and 1/ε∞ − 1/ε₀, as a mean over directions, is 0.169. The longitudinal polar modes that screen most lie between 15 and 102 meV. One mean stands for them only roughly.", "Electrons, at Γ: the conductivity mass is 1.8, and α uses ⟨√m⟩² = 3.1. Summed over the polar modes, α is 5.38, and with a mean phonon of 47 meV the length √(ħ/2mω) is 5.2 Å. The polaron is bound by 274 meV, and its mass is 50. With the band's anisotropy, the coupling is taken to add to the polaron's mass as α = 7.81 would in a round band. By direction and band, the masses run from about 0.75 to 13 or more, so one mass stands for them only roughly. The polaron's mass is unsure, since at so strong a coupling it rises steeply with any error in α, and the carrier may trap itself. None of these numbers for the electrons counts as a value, since in r²SCAN another valley at the zone-boundary point k = (0.5, 0, 0), or a flat stretch of the band, lies within 0.05 eV of their edge, and the model leaves that out.", "Holes, at the zone-boundary point k = (0.5, 0, 0): the conductivity mass is 0.87, and α uses ⟨√m⟩² = 1.0. Summed over the polar modes, α is 3.11, and with a mean phonon of 47 meV the length √(ħ/2mω) is 9.0 Å. The polaron is bound by 151 meV, and its mass is 2.0. With the band's anisotropy, the coupling is taken to add to the polaron's mass as α = 3.77 would in a round band. By direction and band, the masses run from about 0.44 to 2.6 or more, so one mass stands for them only roughly."]}, "run_times": {"this_property": ["r²SCAN DFPT Γ-point phonons, permittivity and Born charges with their ground state (24 atoms, 24 k-points, further k-points of its own for the field's response): 1.9 min on 4 vCPUs (AMD EPYC 9R45).", "r²SCAN single point with band energies, 2 runs (24 atoms, 24 k-points, bands at 105 k-points): 21 to 45 s each on 16 vCPUs (Intel Xeon).", "r²SCAN single point with band energies, 2 runs (24 atoms, 24 k-points, bands at 5 k-points): 16 to 17 s each on 4 vCPUs (Intel Xeon).", "Together these used 28 vCPU-minutes."]}}